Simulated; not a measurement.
{"formula": "YMg16Al12", "space_group": "R3m", "property": "plasma frequency and Fermi velocity", "method": {"name": "r²SCAN", "program": "The DFT code and BoltzTraP2 26.3.1", "known_error": "In our tests on 28 metals, its plasma frequencies missed the measured ones by 13% in the median and were mostly too high, most of all in the magnets Fe and FeSn, at 1.7 and 2.6 times the measured."}, "notes": ["BoltzTraP2 interpolated the bands from 2290 irreducible k-points. The sums over the Fermi surface are at 300 K, without spin–orbit coupling. The plasma frequency is Drude's, unscreened. All electrons are taken to have one mean free path λ, which isn't calculated. Correlations that make electrons heavier are left out."], "caution": "The crystal's structure or ground state is in some doubt; see the notes after the results.", "structure": {"cell": {"a": 14.997, "c": 8.901}, "sites": [["Y", "3a", 0, 0, 0.0013], ["Mg", "3a", 0, 0, 0.3761], ["Mg", "9b", 0.1336, 0.8664, 0.9242], ["Mg", "9b", 0.2193, 0.7807, 0.1573], ["Mg", "9b", 0.2233, 0.7767, 0.5392], ["Mg", "18c", 0.0059, 0.3066, 0.6788], ["Al", "9b", 0.0612, 0.9388, 0.6838], ["Al", "9b", 0.1209, 0.8791, 0.4413], ["Al", "18c", 0.1522, 0.4838, 0.8562]], "relaxed_in": "r²SCAN", "starting_structure": "a calculated one from the Alexandria database"}, "values": {"plasma_frequency_eV": 3.65, "rms_fermi_velocity_1e5_m_per_s": 5.99, "resistivity_times_mean_free_path_1e-16_ohm_m2": 24.3, "lowest_plasma_frequency_eV": 3.61, "highest_plasma_frequency_eV": 3.74, "resistivity_times_mean_free_path_along_best_axis_1e-16_ohm_m2": 23.8, "resistivity_times_mean_free_path_along_worst_axis_1e-16_ohm_m2": 24.6}, "ground_state": {"method": "r²SCAN", "program": "dft", "energy_above_hull_meV_per_atom": 12, "magnetic_order": "none"}, "notes_on_the_results": {"notes": ["The plasma frequency is 3.61 eV in the ab plane and 3.74 along c, with a root mean square of 3.65. On their own k-mesh, these sums have 0.28 states per eV and atom at the Fermi level.", "The resistivity times λ is 24.6 × 10⁻¹⁶ Ω m² in the ab plane and 23.8 along c, with a harmonic mean of 24.3.", "The remaining notes are on the crystal's structure and ground state.", "Another structure of this formula, one from the Materials Project in space group I-43m, lies 6 meV per atom below the crystal."]}, "run_times": {"this_property": ["r²SCAN single point with band energies, 12 runs (29 atoms, 5×5×5 k-mesh): from 25 s (bands at 52 k-points) to 4.7 min (bands at 1,145 k-points) on 16 vCPUs, summing to 25 min.", "BoltzTraP2, band interpolation and Boltzmann transport, 6 runs (29 atoms): from 4 s (9 bands, 26 irreducible k-points) to 34 s (11 bands, 2,290 irreducible k-points) on 4 vCPUs (AMD EPYC), summing to 65 s.", "Together these used 6.8 vCPU-hours."]}}